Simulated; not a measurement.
{"formula": "Zr2Al4C5", "space_group": "R-3m", "property": "surface energy and work function", "of": {"face": "(1 0 -1 1)", "termination": "C, with Zr at 1.06 Å and Al at 1.57 Å beneath it as cut"}, "method": {"name": "r²SCAN on a slab", "program": "dft", "known_error": "In our r²SCAN tests, work functions were 0.2 eV too low on average and up to 0.7 (37 faces of 16 crystals), and five elements' mean surface energies within 21% of measurement; compounds' are untested."}, "notes": ["The surface stress is rough: in our test on one face of a metal, it went from 0.8 to 1.9 N/m with the mesh and the thickness.", "The cut isn't flat, but goes round some atoms.", "The cut breaks 13.1 Al–C (1.96 to 2.13 Å), 13.1 Zr–Zr (3.33 to 3.34 Å), 8.7 Zr–C (2.36 to 2.38 Å), 4.4 Zr–Al (3.00 Å) and 2.2 Al–Al (2.66 Å) bonds per nm², for the two new faces together.", "The slab is bare and stoichiometric. A learned potential (PET-OMat) chose its cut and starting positions, from which r²SCAN relaxed it. A reconstruction may have been missed, and no other thickness was tried.", "The remaining notes are on the crystal's structure and ground state.", "A measured crystal that otherwise matches it is reported with a distortion to a lower symmetry, which the calculated one lacks."], "structure": {"cell": {"a": 3.342, "c": 41.013}, "sites": [["Zr", "6c", 0, 0, 0.3665], ["Al", "6c", 0, 0, 0.0891], ["Al", "6c", 0, 0, 0.1891], ["C", "3a", 0, 0, 0], ["C", "6c", 0, 0, 0.1363], ["C", "6c", 0, 0, 0.2662]], "relaxed_in": "r²SCAN", "starting_structure": "a measured one from the Crystallography Open Database", "slab": {"atoms": 44, "thickness_A": 11.5, "surface_cell": {"a": 3.34, "b": 13.81, "gamma": 97.0}}}, "values": {"surface_energy_J_per_m2": 2.82, "work_function_eV": 5.01, "tensile_surface_stress_averaged_over_directions_N_per_m": -0.4, "outer_atoms_move_out_from_slab_middle_A": {"C": -0.27}}, "ground_state": {"method": "r²SCAN", "program": "dft", "energy_above_hull_meV_per_atom": 28, "magnetic_order": "none"}, "notes_on_the_results": {"notes": ["The remaining notes are on the crystal's structure and ground state.", "The crystal's relaxation began in space group R3m with 11 atoms in the primitive cell, and ended within 0.03 Å of the higher symmetry of space group R-3m."]}, "run_times": {"this_property": ["The learned potential PET-OMat, screening and relaxations of candidate slabs, 3 runs (at most 112 atoms): from 70 s (1 face) to 4.6 min (13 faces) on 16 vCPUs (AMD EPYC), summing to 7.0 min.", "r²SCAN relaxation in a fixed cell, 3 runs (cell with vacuum): from 8 s (11 atoms, 121 k-points, 4 steps) to 3.5 min (44 atoms, 33 k-points, 7 steps) on 16 vCPUs, summing to 5.5 min.", "r²SCAN single point (11 atoms, 289 k-points, cell with vacuum): 7 s on 4 vCPUs (AMD EPYC).", "r²SCAN single point, 5 runs: from 14 s (11 atoms, 1,445 k-points) to 89 s (44 atoms, 68 k-points, cell with vacuum) on 16 vCPUs, summing to 3.5 min.", "Together these used 4.3 vCPU-hours.", "These runs were for 3 cuts of its faces together."]}}